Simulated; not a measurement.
{"pair": "Na–Hf", "atomic_numbers": [11, 72], "series": ["Short-range repulsion between Na and another atom", "Short-range repulsion between Hf and another atom"], "about": "The energy of two neutral atoms as they're pushed together, over that of the separate atoms in the same method. It sets how an ion scatters and slows in plasma etching, sputtering and implantation. Each value is that of the lowest electronic state found with the nuclei at rest. A real collision can be too fast to stay in that state, and can eject electrons, and in a solid the neighbours change the last few eV.", "method": "All-electron calculations in PySCF, spin-unrestricted, with scalar relativity (spin-free X2C), Gaussian nuclei, density fitting and no spin–orbit coupling. The basis is Dyall's uncontracted all-electron triple-zeta one, to which we added even-tempered diffuse functions, and d and f functions in its gaps. It has no counterpoise correction. Of the functionals, r²SCAN is the main one, and only ωB97M-V has a term for dispersion.", "search": "At each distance r²SCAN searched the spins and the numbers of filled σ, π, δ and φ orbitals, in the like double-zeta basis, with real orbitals and the symmetry C2v. It moved one electron at a time, tried the neighbouring distances' configurations and orbitals, and tried opposite spins on the two atoms. The other methods ranked up to twelve of its configurations within 2 eV of its lowest, in that basis. Its own lowest few and each of theirs were then run in the triple-zeta basis, where each method gives its lowest. They all start from r²SCAN's orbitals, so they can miss a state that it puts higher or lacks, as where Hartree–Fock would part the two spins further, or slide into another of the same symmetry. No solution's stability was tested, so one may be a saddle point, and too high. For each free atom, up to eight within 2 eV were run in every method. A d-block atom was also run from every high-spin filling of its s and d orbitals, and of their hybrids. Under about 100 eV, Hartree–Fock then made a like search of its own for the pair, and gives the lower of its two results. MP2 and CCSD(T) weren't run on that search's states.", "correlated_methods": "CCSD(T) is unrestricted MP2 in the triple-zeta basis, plus the difference between CCSD(T) and MP2 in the double-zeta one, without its highest empty orbitals. For the pair it's the lowest over the configurations that are lowest in r²SCAN, ωB97M-V or MP2. A run with an amplitude over 0.6 has broken down, and isn't counted, for the pair or for an atom. CCSD(T) also needs the same Hartree–Fock determinant in both bases. So under 100 eV it isn't given where a jump in the difference between their MP2 correlation energies suggests otherwise, as at about 0.2% of points. MP2 and CCSD(T) correlate the outer 35 of the 83 electrons, and are given only at distances where a gap still lies between those and the rest. In MP2 tests of four heavy pairs that freeze shallow shells, that raised the repulsion by up to 4% at 20 to 110 eV, and by up to 16% at a few eV.", "formulas": "ZBL, Kr–C and Molière aren't calculations of this pair. They're the general screened Coulomb formulas that simulators of sputtering and implantation use, with the last two on Firsov's screening length, as in SDTrimSP's manual (Mutzke et al., report IPP 2019-02).", "numerical_checks": "A sample of 89 pairs was searched again, about twice as widely. Atoms with open d shells are the hardest to search, and there is one such atom in 39 of those pairs, and two in 14. Of the sample's 1845 distances, the second search was over 0.05 eV lower at 5 (at worst by 0.08 eV, for Mg–La at 2.2 Å, or 4% of its energy of 2.11 eV), and the first at 4 (at worst by 0.12 eV, for Br–Zr at 2 Å, or 7.1% of its energy of -1.67 eV). At 24 test geometries of 12 pairs, a much finer grid, exact integrals on the same density, and dropping fewer nearly dependent functions each moved r²SCAN's repulsion by at most 0.004 eV, and at most 0.7%.", "lab_check": "This sort of pair hasn't been checked against measurements, which we have only for pairs of noble gases. Pairs of noble gases missed our check against 26 curves of 14 pairs, which were fitted to the scattering of fast beams between 1954 and 1974, and mostly come from one review (Leonas, Sov. Phys. Usp. 15, 266 (1973)). At the middles of those curves, from 0.4 to 78 eV, r²SCAN's closest approach is off by a mean 5.4% (the mark was 5%, the signed mean is +3.7% and the worst 13%), CCSD(T)'s by 5.4% and the ZBL formula's by 9.7%. In its changes between pairs, of a mean 0.61 Å, r²SCAN is off by 21% (the mark was a third), with the right sign in 219 of the 222 over 0.1 Å.", "doubts": ["All the methods lack spin–orbit coupling, which is strong in Hf. In rough tests of six pairs with W, Pt, Pb or Bi (smeared r²SCAN without spin, in the double-zeta basis), it raised the repulsion by 8 to 48% at 2 to 5 eV, and moved it by up to 5% near 35 eV, and by at most 0.6% over 200 eV. So the last few eV are probably too low, and the free atom's spin needn't be the real one's.", "Some of these results are doubtful; see the notes after them."], "free_atoms_in_r²SCAN": {"Na": {"spin": 1, "highest_filled_level_eV": -3.11}, "Hf": {"spin": 2, "highest_filled_level_eV": -3.78}}, "energies_eV": [{"distance_Å": 0.25, "r²SCAN": 7565.0, "LDA": 7554.8, "PBE0": 7563.3, "ωB97M-V": 7566.5, "Hartree–Fock": 7562.4, "MP2": 7561.7, "CCSD(T)": 7562.1, "ZBL": 8289.6, "Kr–C": 7826.8, "Molière": 7871.1}, {"distance_Å": 0.3, "r²SCAN": 4844.7, "LDA": 4835.9, "PBE0": 4843.4, "ωB97M-V": 4846.3, "Hartree–Fock": 4844.9, "MP2": 4840.6, "CCSD(T)": 4842.0, "ZBL": 5375.9, "Kr–C": 5082.5, "Molière": 5304.9}, {"distance_Å": 0.35, "r²SCAN": 3206.8, "LDA": 3199.8, "PBE0": 3205.8, "ωB97M-V": 3208.1, "Hartree–Fock": 3206.2, "MP2": 3201.7, "CCSD(T)": 3203.3, "ZBL": 3638.9, "Kr–C": 3437.9, "Molière": 3740.8}, {"distance_Å": 0.4, "r²SCAN": 2212.0, "LDA": 2205.6, "PBE0": 2211.2, "ωB97M-V": 2213.2, "Hartree–Fock": 2212.4, "MP2": 2206.9, "CCSD(T)": 2208.9, "ZBL": 2547.0, "Kr–C": 2399.3, "Molière": 2722.7}, {"distance_Å": 0.45, "r²SCAN": 1576.7, "LDA": 1570.7, "PBE0": 1576.2, "ωB97M-V": 1577.9, "Hartree–Fock": 1578.5, "MP2": 1572.1, "CCSD(T)": 1574.4, "ZBL": 1831.4, "Kr–C": 1717.1, "Molière": 2027.2}, {"distance_Å": 0.5, "r²SCAN": 1146.9, "LDA": 1141.3, "PBE0": 1146.5, "ωB97M-V": 1148.1, "Hartree–Fock": 1149.7, "MP2": 1142.7, "CCSD(T)": 1145.1, "ZBL": 1346.2, "Kr–C": 1254.8, "Molière": 1534.9}, {"distance_Å": 0.6, "r²SCAN": 625.7, "LDA": 621.1, "PBE0": 625.6, "ωB97M-V": 626.9, "Hartree–Fock": 629.3, "MP2": 621.8, "CCSD(T)": 624.4, "ZBL": 766.0, "Kr–C": 704.7, "Molière": 911.6}, {"distance_Å": 0.7, "r²SCAN": 357.7, "LDA": 353.9, "PBE0": 357.7, "ωB97M-V": 358.7, "Hartree–Fock": 361.2, "MP2": 354.6, "CCSD(T)": 356.8, "ZBL": 459.3, "Kr–C": 417.0, "Molière": 559.2}, {"distance_Å": 0.8, "r²SCAN": 216.9, "LDA": 213.9, "PBE0": 217.1, "ωB97M-V": 217.7, "Hartree–Fock": 219.9, "MP2": 215.2, "CCSD(T)": 216.3, "ZBL": 286.2, "Kr–C": 256.5, "Molière": 350.8}, {"distance_Å": 0.9, "r²SCAN": 138.6, "LDA": 135.9, "PBE0": 138.8, "ωB97M-V": 139.3, "Hartree–Fock": 141.7, "MP2": 137.5, "CCSD(T)": 138.4, "ZBL": 183.8, "Kr–C": 162.5, "Molière": 223.7}, {"distance_Å": 1.0, "r²SCAN": 91.65, "LDA": 89.18, "PBE0": 91.88, "ωB97M-V": 92.32, "Hartree–Fock": 94.53, "MP2": 91.02, "CCSD(T)": 91.84, "ZBL": 121.0, "Kr–C": 105.2, "Molière": 144.4}, {"distance_Å": 1.1, "r²SCAN": 61.57, "LDA": 59.36, "PBE0": 61.81, "ωB97M-V": 62.19, "Hartree–Fock": 64.19, "MP2": 61.18, "CCSD(T)": 61.9, "ZBL": 81.33, "Kr–C": 69.3, "Molière": 94.2}, {"distance_Å": 1.2, "r²SCAN": 41.53, "LDA": 39.76, "PBE0": 41.79, "ωB97M-V": 42.18, "Hartree–Fock": 44.04, "MP2": 41.55, "CCSD(T)": 41.98, "ZBL": 55.68, "Kr–C": 46.24, "Molière": 61.96}, {"distance_Å": 1.3, "r²SCAN": 28.05, "LDA": 26.57, "PBE0": 28.3, "ωB97M-V": 28.64, "Hartree–Fock": 30.49, "MP2": 28.36, "CCSD(T)": 28.51, "ZBL": 38.77, "Kr–C": 31.17, "Molière": 41.04}, {"distance_Å": 1.4, "r²SCAN": 18.99, "LDA": 17.88, "PBE0": 19.31, "ωB97M-V": 19.63, "Hartree–Fock": 21.23, "MP2": 19.3, "CCSD(T)": 19.49, "ZBL": 27.4, "Kr–C": 21.18, "Molière": 27.34}, {"distance_Å": 1.5, "r²SCAN": 12.9, "LDA": 12.0, "PBE0": 13.22, "ωB97M-V": 13.49, "Hartree–Fock": 14.84, "MP2": 13.36, "CCSD(T)": 13.37, "ZBL": 19.64, "Kr–C": 14.49, "Molière": 18.31}, {"distance_Å": 1.6, "r²SCAN": 8.904, "LDA": 8.167, "PBE0": 9.212, "ωB97M-V": 9.439, "Hartree–Fock": 10.59, "MP2": 9.501, "CCSD(T)": 9.361, "ZBL": 14.27, "Kr–C": 9.966, "Molière": 12.32}, {"distance_Å": 1.8, "r²SCAN": 4.444, "LDA": 3.928, "PBE0": 4.726, "ωB97M-V": 4.912, "Hartree–Fock": 5.755, "MP2": 5.179, "CCSD(T)": 4.891, "ZBL": 7.787, "Kr–C": 4.777, "Molière": 5.638}, {"distance_Å": 2.0, "r²SCAN": 2.285, "LDA": 1.89, "PBE0": 2.533, "ωB97M-V": 2.718, "Hartree–Fock": 3.373, "MP2": 3.062, "CCSD(T)": 2.715, "ZBL": 4.421, "Kr–C": 2.322, "Molière": 2.612}, {"distance_Å": 2.2, "r²SCAN": 1.121, "LDA": 0.788, "PBE0": 1.333, "ωB97M-V": 1.534, "Hartree–Fock": 2.068, "MP2": 1.754, "CCSD(T)": 1.526, "ZBL": 2.59, "Kr–C": 1.14, "Molière": 1.223}, {"distance_Å": 2.4, "r²SCAN": 0.471, "LDA": 0.031, "PBE0": 0.653, "ωB97M-V": 0.778, "Hartree–Fock": 1.316, "MP2": 0.898, "CCSD(T)": 0.765, "ZBL": 1.556, "Kr–C": 0.565, "Molière": 0.577}, {"distance_Å": 2.6, "r²SCAN": 0.07, "LDA": -0.41, "PBE0": 0.157, "ωB97M-V": 0.239, "Hartree–Fock": 0.842, "MP2": 0.494, "CCSD(T)": 0.205, "ZBL": 0.953, "Kr–C": 0.282, "Molière": 0.274}, {"distance_Å": 2.8, "r²SCAN": -0.17, "LDA": -0.624, "PBE0": -0.131, "ωB97M-V": -0.06, "Hartree–Fock": 0.488, "MP2": 0.04, "CCSD(T)": -0.086, "ZBL": 0.593, "Kr–C": 0.141, "Molière": 0.131}], "closest_approach": {"about": "The turning point of a head-on collision with that energy in the centre-of-mass frame, by interpolating each method's energies.", "values": [{"energy_eV": 1, "distance_Å": {"r²SCAN": 2.23, "LDA": 2.155, "PBE0": 2.288, "ωB97M-V": 2.334, "Hartree–Fock": 2.526, "MP2": 2.367, "CCSD(T)": 2.332, "ZBL": 2.58, "Kr–C": 2.237, "Molière": 2.253}, "formulas'_errors_in_%_of_r²SCAN's_distance": {"ZBL": 15.7, "Kr–C": 0.3, "Molière": 1.1}, "of_the_methods_but_Hartree–Fock": {"spread_in_%_of_r²SCAN's_distance": 9.5, "against_ZBL": "all stop the atoms closer together"}}, {"energy_eV": 3, "distance_Å": {"r²SCAN": 1.918, "LDA": 1.875, "PBE0": 1.946, "ωB97M-V": 1.966, "Hartree–Fock": 2.046, "MP2": 2.008, "CCSD(T)": 1.965, "ZBL": 2.144, "Kr–C": 1.929, "Molière": 1.964}, "formulas'_errors_in_%_of_r²SCAN's_distance": {"ZBL": 11.8, "Kr–C": 0.5, "Molière": 2.4}, "of_the_methods_but_Hartree–Fock": {"spread_in_%_of_r²SCAN's_distance": 6.9, "against_ZBL": "all stop the atoms closer together"}}, {"energy_eV": 10, "distance_Å": {"r²SCAN": 1.568, "LDA": 1.547, "PBE0": 1.577, "ωB97M-V": 1.583, "Hartree–Fock": 1.618, "MP2": 1.584, "CCSD(T)": 1.581, "ZBL": 1.716, "Kr–C": 1.599, "Molière": 1.653}, "formulas'_errors_in_%_of_r²SCAN's_distance": {"ZBL": 9.4, "Kr–C": 2.0, "Molière": 5.4}, "of_the_methods_but_Hartree–Fock": {"spread_in_%_of_r²SCAN's_distance": 2.4, "against_ZBL": "all stop the atoms closer together"}}, {"energy_eV": 30, "distance_Å": {"r²SCAN": 1.283, "LDA": 1.27, "PBE0": 1.285, "ωB97M-V": 1.288, "Hartree–Fock": 1.304, "MP2": 1.285, "CCSD(T)": 1.287, "ZBL": 1.373, "Kr–C": 1.31, "Molière": 1.377}, "formulas'_errors_in_%_of_r²SCAN's_distance": {"ZBL": 7.1, "Kr–C": 2.1, "Molière": 7.3}, "of_the_methods_but_Hartree–Fock": {"spread_in_%_of_r²SCAN's_distance": 1.4, "against_ZBL": "all stop the atoms closer together"}}, {"energy_eV": 100, "distance_Å": {"r²SCAN": 0.979, "LDA": 0.972, "PBE0": 0.979, "ωB97M-V": 0.98, "Hartree–Fock": 0.986, "MP2": 0.977, "CCSD(T)": 0.979, "ZBL": 1.047, "Kr–C": 1.012, "Molière": 1.086}, "formulas'_errors_in_%_of_r²SCAN's_distance": {"ZBL": 7.0, "Kr–C": 3.4, "Molière": 11.0}, "of_the_methods_but_Hartree–Fock": {"spread_in_%_of_r²SCAN's_distance": 0.8, "against_ZBL": "all stop the atoms closer together"}}, {"energy_eV": 300, "distance_Å": {"r²SCAN": 0.734, "LDA": 0.732, "PBE0": 0.734, "ωB97M-V": 0.735, "Hartree–Fock": 0.736, "MP2": 0.732, "CCSD(T)": 0.733, "ZBL": 0.79, "Kr–C": 0.767, "Molière": 0.834}, "formulas'_errors_in_%_of_r²SCAN's_distance": {"ZBL": 7.6, "Kr–C": 4.5, "Molière": 13.7}, "of_the_methods_but_Hartree–Fock": {"spread_in_%_of_r²SCAN's_distance": 0.4, "against_ZBL": "all stop the atoms closer together"}}, {"energy_eV": 1000, "distance_Å": {"r²SCAN": 0.522, "LDA": 0.521, "PBE0": 0.522, "ωB97M-V": 0.522, "Hartree–Fock": 0.522, "MP2": 0.521, "CCSD(T)": 0.522, "ZBL": 0.551, "Kr–C": 0.538, "Molière": 0.582}, "formulas'_errors_in_%_of_r²SCAN's_distance": {"ZBL": 5.6, "Kr–C": 3.1, "Molière": 11.5}, "of_the_methods_but_Hartree–Fock": {"spread_in_%_of_r²SCAN's_distance": 0.2, "against_ZBL": "all stop the atoms closer together"}}, {"energy_eV": 3000, "distance_Å": {"r²SCAN": 0.3586, "LDA": 0.3583, "PBE0": 0.3586, "ωB97M-V": 0.3587, "Hartree–Fock": 0.3586, "MP2": 0.3584, "CCSD(T)": 0.3585, "ZBL": 0.3765, "Kr–C": 0.3685, "Molière": 0.3843}, "formulas'_errors_in_%_of_r²SCAN's_distance": {"ZBL": 5.0, "Kr–C": 2.8, "Molière": 7.2}, "of_the_methods_but_Hartree–Fock": {"spread_in_%_of_r²SCAN's_distance": 0.1, "against_ZBL": "all stop the atoms closer together"}}]}, "momentum_transfer_cross_section": {"about": "The classical scattering integral of 1 − cos θ over the impact area, at that energy in the centre-of-mass frame, by our own quadrature. A calculated curve counts only where it's positive, so the pair's attraction is left out. The nuclear stopping is the energy that the moving atom loses to one at rest, integrated over the impact area, and so is that area times half its loss in a head-on collision. It's for the elements' mean masses, and leaves out electronic stopping.", "values": [{"energy_eV": 100, "area_Å²": {"r²SCAN": 3.59, "LDA": 3.53, "PBE0": 3.59, "ωB97M-V": 3.6, "Hartree–Fock": 3.65, "MP2": 3.57, "CCSD(T)": 3.59, "ZBL": 4.07, "Kr–C": 3.78, "Molière": 4.29}, "formulas'_errors_in_%_of_r²SCAN's_area": {"ZBL": 13.5, "Kr–C": 5.5, "Molière": 19.8}, "nuclear_stopping": {"Na on Hf": {"energy_in_the_laboratory_eV": 113, "eV_Å²": {"r²SCAN": 81.8, "ZBL": 92.9}}, "Hf on Na": {"energy_in_the_laboratory_eV": 876, "eV_Å²": {"r²SCAN": 635.0, "ZBL": 721.0}}}}, {"energy_eV": 300, "area_Å²": {"r²SCAN": 2.07, "LDA": 2.05, "PBE0": 2.07, "ωB97M-V": 2.07, "Hartree–Fock": 2.08, "MP2": 2.05, "CCSD(T)": 2.06, "ZBL": 2.38, "Kr–C": 2.25, "Molière": 2.64}, "formulas'_errors_in_%_of_r²SCAN's_area": {"ZBL": 15.4, "Kr–C": 8.7, "Molière": 27.6}, "nuclear_stopping": {"Na on Hf": {"energy_in_the_laboratory_eV": 339, "eV_Å²": {"r²SCAN": 141.0, "ZBL": 163.0}}, "Hf on Na": {"energy_in_the_laboratory_eV": 2629, "eV_Å²": {"r²SCAN": 1100.0, "ZBL": 1270.0}}}}, {"energy_eV": 1000, "area_Å²": {"r²SCAN": 1.07, "LDA": 1.07, "PBE0": 1.07, "ωB97M-V": 1.07, "Hartree–Fock": 1.07, "MP2": 1.07, "CCSD(T)": 1.07, "ZBL": 1.21, "Kr–C": 1.15, "Molière": 1.36}, "formulas'_errors_in_%_of_r²SCAN's_area": {"ZBL": 13.5, "Kr–C": 7.8, "Molière": 27.6}, "nuclear_stopping": {"Na on Hf": {"energy_in_the_laboratory_eV": 1129, "eV_Å²": {"r²SCAN": 244.0, "ZBL": 277.0}}, "Hf on Na": {"energy_in_the_laboratory_eV": 8764, "eV_Å²": {"r²SCAN": 1890.0, "ZBL": 2150.0}}}}, {"energy_eV": 3000, "area_Å²": {"r²SCAN": 0.535, "LDA": 0.534, "PBE0": 0.535, "ωB97M-V": 0.536, "Hartree–Fock": 0.535, "MP2": 0.534, "CCSD(T)": 0.535, "ZBL": 0.594, "Kr–C": 0.568, "Molière": 0.644}, "formulas'_errors_in_%_of_r²SCAN's_area": {"ZBL": 10.9, "Kr–C": 6.1, "Molière": 20.2}, "nuclear_stopping": {"Na on Hf": {"energy_in_the_laboratory_eV": 3386, "eV_Å²": {"r²SCAN": 367.0, "ZBL": 407.0}}, "Hf on Na": {"energy_in_the_laboratory_eV": 26292, "eV_Å²": {"r²SCAN": 2850.0, "ZBL": 3160.0}}}}]}, "electronic_states": {"about": "In r²SCAN. The screening is the energy as a share of the bare nuclei's repulsion. The spin is the excess of electrons with one spin over those with the other, or 2S. Where S² is well over S(S + 1), the determinant mixes several spin states, and its spin needn't be the true ground state's. Other methods' spins are given where their lowest configuration's differs. A dipole is positive if the second atom's end is. The next configuration's energy is over the lowest's, and is given only where one that was run lies within 1 eV. It has to differ in its numbers of σ, π, δ or φ electrons, or of doubly filled orbitals.", "values": [{"distance_Å": 0.25, "screening": 0.166, "electrons": "30 σ, 33 π, 16 δ, 4 φ", "spin": 1, "S²": 0.77, "highest_filled_level_eV": -3.71, "dipole_D": -1.22, "starts_tried": 10}, {"distance_Å": 0.3, "screening": 0.127, "electrons": "31 σ, 32 π, 16 δ, 4 φ", "spin": 1, "S²": 0.76, "highest_filled_level_eV": -3.07, "dipole_D": -0.56, "next_configuration_eV": 0.24, "starts_tried": 7}, {"distance_Å": 0.35, "screening": 0.0984, "electrons": "31 σ, 32 π, 16 δ, 4 φ", "spin": 1, "S²": 0.75, "highest_filled_level_eV": -2.94, "dipole_D": -1.71, "next_configuration_eV": 0.44, "starts_tried": 7}, {"distance_Å": 0.4, "screening": 0.0776, "electrons": "31 σ, 32 π, 16 δ, 4 φ", "spin": 1, "S²": 0.75, "highest_filled_level_eV": -2.87, "dipole_D": -2.31, "next_configuration_eV": 0.34, "starts_tried": 6}, {"distance_Å": 0.45, "screening": 0.0622, "electrons": "31 σ, 32 π, 16 δ, 4 φ", "spin": 1, "S²": 0.75, "highest_filled_level_eV": -2.83, "dipole_D": -2.86, "next_configuration_eV": 0.28, "starts_tried": 6}, {"distance_Å": 0.5, "screening": 0.0503, "electrons": "31 σ, 32 π, 16 δ, 4 φ", "spin": 1, "S²": 0.75, "highest_filled_level_eV": -2.81, "dipole_D": -3.58, "next_configuration_eV": 0.27, "starts_tried": 7}, {"distance_Å": 0.6, "screening": 0.0329, "electrons": "31 σ, 32 π, 16 δ, 4 φ", "spin": 1, "S²": 0.75, "highest_filled_level_eV": -2.96, "dipole_D": -2.56, "next_configuration_eV": 0.48, "starts_tried": 15}, {"distance_Å": 0.7, "screening": 0.022, "electrons": "31 σ, 32 π, 16 δ, 4 φ", "spin": 1, "S²": 0.76, "highest_filled_level_eV": -3.68, "dipole_D": -0.12, "next_configuration_eV": 0.84, "starts_tried": 16}, {"distance_Å": 0.8, "screening": 0.0152, "electrons": "32 σ, 32 π, 15 δ, 4 φ", "spin": 1, "S²": 0.81, "highest_filled_level_eV": -4.45, "dipole_D": -0.22, "next_configuration_eV": 0.89, "starts_tried": 16}, {"distance_Å": 0.9, "screening": 0.0109, "electrons": "32 σ, 32 π, 15 δ, 4 φ", "spin": 1, "S²": 0.79, "highest_filled_level_eV": -3.47, "dipole_D": -0.39, "spin_in_other_methods": {"Hartree–Fock": 3}, "next_configuration_eV": 0.77, "starts_tried": 18}, {"distance_Å": 1.0, "screening": 0.00804, "electrons": "32 σ, 32 π, 15 δ, 4 φ", "spin": 1, "S²": 0.79, "highest_filled_level_eV": -2.78, "dipole_D": -0.42, "spin_in_other_methods": {"Hartree–Fock": 3}, "next_configuration_eV": 0.46, "starts_tried": 20}, {"distance_Å": 1.1, "screening": 0.00594, "electrons": "32 σ, 32 π, 15 δ, 4 φ", "spin": 1, "S²": 0.78, "highest_filled_level_eV": -2.36, "dipole_D": -0.47, "spin_in_other_methods": {"Hartree–Fock": 3}, "next_configuration_eV": 0.13, "starts_tried": 20}, {"distance_Å": 1.2, "screening": 0.00437, "electrons": "32 σ, 33 π, 14 δ, 4 φ", "spin": 3, "S²": 3.83, "highest_filled_level_eV": -2.42, "dipole_D": -0.21, "next_configuration_eV": 0.18, "starts_tried": 28}, {"distance_Å": 1.3, "screening": 0.0032, "electrons": "32 σ, 33 π, 14 δ, 4 φ", "spin": 3, "S²": 3.85, "highest_filled_level_eV": -2.76, "dipole_D": -0.67, "next_configuration_eV": 0.22, "starts_tried": 26}, {"distance_Å": 1.4, "screening": 0.00233, "electrons": "32 σ, 34 π, 13 δ, 4 φ", "spin": 3, "S²": 3.78, "highest_filled_level_eV": -2.9, "dipole_D": -1.11, "next_configuration_eV": 0.25, "starts_tried": 23}, {"distance_Å": 1.5, "screening": 0.0017, "electrons": "32 σ, 34 π, 13 δ, 4 φ", "spin": 3, "S²": 3.78, "highest_filled_level_eV": -3.02, "dipole_D": -1.28, "next_configuration_eV": 0.59, "starts_tried": 19}, {"distance_Å": 1.6, "screening": 0.00125, "electrons": "32 σ, 34 π, 13 δ, 4 φ", "spin": 3, "S²": 3.78, "highest_filled_level_eV": -2.94, "dipole_D": -1.52, "next_configuration_eV": 0.81, "starts_tried": 19}, {"distance_Å": 1.8, "screening": 0.000701, "electrons": "32 σ, 34 π, 13 δ, 4 φ", "spin": 3, "S²": 3.79, "highest_filled_level_eV": -2.84, "dipole_D": -2.11, "next_configuration_eV": 0.64, "starts_tried": 21}, {"distance_Å": 2.0, "screening": 0.000401, "electrons": "32 σ, 34 π, 13 δ, 4 φ", "spin": 3, "S²": 3.8, "highest_filled_level_eV": -2.75, "dipole_D": -2.67, "next_configuration_eV": 0.5, "starts_tried": 24}, {"distance_Å": 2.2, "screening": 0.000216, "electrons": "32 σ, 34 π, 13 δ, 4 φ", "spin": 3, "S²": 3.81, "highest_filled_level_eV": -2.65, "dipole_D": -3.04, "next_configuration_eV": 0.42, "starts_tried": 22}, {"distance_Å": 2.4, "screening": 9.91e-05, "electrons": "32 σ, 34 π, 13 δ, 4 φ", "spin": 3, "S²": 3.81, "highest_filled_level_eV": -2.55, "dipole_D": -3.31, "next_configuration_eV": 0.23, "starts_tried": 19}, {"distance_Å": 2.6, "screening": 1.59e-05, "electrons": "33 σ, 34 π, 12 δ, 4 φ", "spin": 3, "S²": 3.89, "highest_filled_level_eV": -2.82, "dipole_D": -2.06, "next_configuration_eV": 0.06, "starts_tried": 22}, {"distance_Å": 2.8, "screening": -4.17e-05, "electrons": "33 σ, 34 π, 12 δ, 4 φ", "spin": 3, "S²": 3.89, "highest_filled_level_eV": -2.93, "dipole_D": -2.17, "next_configuration_eV": 0.02, "starts_tried": 24}]}, "convergence_with_the_basis": [{"distance_Å": 0.35, "r²SCAN_eV": {"double_zeta": 3243.9, "triple_zeta": 3206.8, "quadruple_zeta": 3202.6}, "triple_over_quadruple_in_%": 0.1}, {"distance_Å": 0.7, "r²SCAN_eV": {"double_zeta": 362.8, "triple_zeta": 357.7, "quadruple_zeta": 357.0}, "triple_over_quadruple_in_%": 0.2}, {"distance_Å": 1.3, "r²SCAN_eV": {"double_zeta": 28.28, "triple_zeta": 28.05, "quadruple_zeta": 27.97}, "triple_over_quadruple_in_%": 0.3}, {"distance_Å": 2.0, "r²SCAN_eV": {"double_zeta": 2.29, "triple_zeta": 2.285, "quadruple_zeta": 2.283}, "triple_over_quadruple_in_%": 0.1}], "against_VASP": {"about": "How close VASP's PAW files can come. These are other runs than those above: r²SCAN without spin and with Fermi smearing of 0.3 eV, for the pair and its atoms, so that both codes treat spin and occupations alike. The values are free energies. VASP had its PBE-made files, a cubic box of 11 Å and the stated cutoff. Its error is against PySCF with all electrons, and includes those of its frozen cores, its overlapping spheres, its cutoff and its box, and that of PySCF's basis. The box's reached 3.5% in tests with Cs, at 3 eV. VASP's error is given as a percentage only where the all-electron repulsion is over 3 eV. A null is a run that didn't converge or finish, as VASP's may not where its spheres overlap far.", "values": [{"distance_Å": 0.9, "all_electrons_eV": 138.4, "VASP_eV": {"Na and Hf at 400 eV": 0.269, "Na_pv and Hf_pv at 400 eV": 124.4, "Na_sv_GW and Hf_sv_GW at 900 eV": 168.8}, "error_in_%": {"Na and Hf at 400 eV": -99.8, "Na_pv and Hf_pv at 400 eV": -10.1, "Na_sv_GW and Hf_sv_GW at 900 eV": 22.0}}, {"distance_Å": 1.0, "all_electrons_eV": 91.34, "VASP_eV": {"Na and Hf at 400 eV": 1.598, "Na_pv and Hf_pv at 400 eV": 83.45, "Na_sv_GW and Hf_sv_GW at 900 eV": 106.5}, "error_in_%": {"Na and Hf at 400 eV": -98.3, "Na_pv and Hf_pv at 400 eV": -8.6, "Na_sv_GW and Hf_sv_GW at 900 eV": 16.6}}, {"distance_Å": 1.1, "all_electrons_eV": 61.17, "VASP_eV": {"Na and Hf at 400 eV": 3.721, "Na_pv and Hf_pv at 400 eV": 56.59, "Na_sv_GW and Hf_sv_GW at 900 eV": 67.45}, "error_in_%": {"Na and Hf at 400 eV": -93.9, "Na_pv and Hf_pv at 400 eV": -7.5, "Na_sv_GW and Hf_sv_GW at 900 eV": 10.3}}, {"distance_Å": 1.2, "all_electrons_eV": 41.32, "VASP_eV": {"Na and Hf at 400 eV": 5.611, "Na_pv and Hf_pv at 400 eV": 38.2, "Na_sv_GW and Hf_sv_GW at 900 eV": 43.54}, "error_in_%": {"Na and Hf at 400 eV": -86.4, "Na_pv and Hf_pv at 400 eV": -7.6, "Na_sv_GW and Hf_sv_GW at 900 eV": 5.4}}, {"distance_Å": 1.3, "all_electrons_eV": 28.09, "VASP_eV": {"Na and Hf at 400 eV": 6.359, "Na_pv and Hf_pv at 400 eV": 25.81, "Na_sv_GW and Hf_sv_GW at 900 eV": 28.81}, "error_in_%": {"Na and Hf at 400 eV": -77.4, "Na_pv and Hf_pv at 400 eV": -8.1, "Na_sv_GW and Hf_sv_GW at 900 eV": 2.6}}, {"distance_Å": 1.4, "all_electrons_eV": 19.19, "VASP_eV": {"Na and Hf at 400 eV": 6.058, "Na_pv and Hf_pv at 400 eV": 17.64, "Na_sv_GW and Hf_sv_GW at 900 eV": 19.5}, "error_in_%": {"Na and Hf at 400 eV": -68.4, "Na_pv and Hf_pv at 400 eV": -8.1, "Na_sv_GW and Hf_sv_GW at 900 eV": 1.6}}, {"distance_Å": 1.5, "all_electrons_eV": 13.21, "VASP_eV": {"Na and Hf at 400 eV": 5.331, "Na_pv and Hf_pv at 400 eV": 12.26, "Na_sv_GW and Hf_sv_GW at 900 eV": 13.45}, "error_in_%": {"Na and Hf at 400 eV": -59.6, "Na_pv and Hf_pv at 400 eV": -7.2, "Na_sv_GW and Hf_sv_GW at 900 eV": 1.8}}, {"distance_Å": 1.6, "all_electrons_eV": 9.191, "VASP_eV": {"Na and Hf at 400 eV": 4.511, "Na_pv and Hf_pv at 400 eV": 8.673, "Na_sv_GW and Hf_sv_GW at 900 eV": 9.412}, "error_in_%": {"Na and Hf at 400 eV": -50.9, "Na_pv and Hf_pv at 400 eV": -5.6, "Na_sv_GW and Hf_sv_GW at 900 eV": 2.4}}, {"distance_Å": 1.8, "all_electrons_eV": 4.624, "VASP_eV": {"Na and Hf at 400 eV": 3.007, "Na_pv and Hf_pv at 400 eV": 4.494, "Na_sv_GW and Hf_sv_GW at 900 eV": 4.747}, "error_in_%": {"Na and Hf at 400 eV": -35.0, "Na_pv and Hf_pv at 400 eV": -2.8, "Na_sv_GW and Hf_sv_GW at 900 eV": 2.7}}, {"distance_Å": 2.0, "all_electrons_eV": 2.387, "VASP_eV": {"Na and Hf at 400 eV": 1.841, "Na_pv and Hf_pv at 400 eV": 2.349, "Na_sv_GW and Hf_sv_GW at 900 eV": 2.45}}, {"distance_Å": 2.2, "all_electrons_eV": 1.163, "VASP_eV": {"Na and Hf at 400 eV": 0.98, "Na_pv and Hf_pv at 400 eV": 1.155, "Na_sv_GW and Hf_sv_GW at 900 eV": 1.206}}]}, "notes_on_the_results": {"doubts": ["At 2.4, 2.6 Å a coupled-cluster amplitude is over 0.25, so one determinant describes the pair poorly, and MP2 and CCSD(T) are less sure there."]}, "run_times": ["a free atom's levels in PySCF, in r²SCAN and then Hartree–Fock, to choose its frozen core, 2 runs (1 atoms): 3 to 20 s each on 16 vCPUs (AMD EPYC).", "all-electron runs of a free atom in PySCF: a search of its configurations in r²SCAN, and then LDA, PBE0, ωB97M-V, Hartree–Fock, MP2 and CCSD(T), 2 runs (1 atoms): 14 to 361 s each on 16 vCPUs (AMD EPYC).", "all-electron runs of the pair at each distance in PySCF: a search of its configurations in r²SCAN, and then LDA, PBE0, ωB97M-V, Hartree–Fock, MP2 and CCSD(T) (2 atoms): 6,746 s on 32 vCPUs (AMD EPYC).", "a search of the pair's configurations, in all-electron Hartree–Fock in PySCF (2 atoms): 5,592 s on 16 vCPUs (Intel Xeon).", "all-electron runs of a free atom in PySCF, from each high-spin filling of its s and d orbitals: r²SCAN, LDA, PBE0, ωB97M-V, Hartree–Fock, MP2 and CCSD(T) (1 atoms): 365 s on 16 vCPUs (Intel Xeon).", "all-electron r²SCAN single points without spin in PySCF, of the pair and its atoms (2 atoms): 155 s on 16 vCPUs (Intel Xeon)."]}